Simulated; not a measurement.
{"formula": "Ba2ZnGa2", "space_group": "Immm", "property": "relaxed structure and formation energy", "method": {"name": "r²SCAN", "program": "dft", "known_error": "On alloys and other crystals with few anions or none in our tests, it missed measured formation enthalpies by 0.05 eV per atom and volumes by 1.5% on average. Its competing phases and elements may have used any of our builds. Put on one zero, their energies agreed within 0.13 meV per atom in nine of ten, but about one magnetic run in fifty ended in another state."}, "notes": ["A learned potential took the relaxation's first steps, and DFT finished it. No distortion of lower symmetry was looked for, except any that an order of spins or orbitals brings, so the crystal may be unstable against one.", "The hull is built from a list of measured and predicted phases of these elements, in the same method. Most of those were relaxed by a learned potential and then loosely by DFT, which in a few left the potential's cell as it was.", "The states at the Fermi level are averaged over about 0.1 eV.", "The formation energy is relative to bcc Ba, hcp Zn and α-Ga."], "caution": "Some of these results are doubtful; see the notes after them.", "values": {"formation_energy_eV_per_atom": -0.411, "energy_above_hull_meV_per_atom": 34, "cohesive_energy_eV_per_atom": 2.66, "band_gap_eV": 0.0, "states_at_fermi_level_per_eV_per_atom": 0.57, "unenhanced_sommerfeld_coefficient_mJ_per_K2_per_mol_of_atoms": 1.34, "density_g_per_cm3": 5.2, "volume_Å3_per_atom": 30.59, "magnetic_order": "ferromagnetic", "kind_of_order_is_decided_in_this_method": false, "net_moment_μB_per_formula_unit": 0.6, "dimensions_of_bonding": 3, "is_polar": false, "nearest_neighbours_Å": {"Zn–Ga": 2.53, "Ba–Ga": 3.54}, "neighbours": {"Ba": "6 Ga (4 at 3.54 and 2 at 3.56 Å), 7 Ba (1 at 3.61, 2 at 4.29 and 4 at 4.36 Å) and 4 Zn (2 at 3.93 and 2 at 3.94 Å)", "Zn": "4 Ga at 2.53 Å and 8 Ba (4 at 3.93 and 4 at 3.94 Å)", "Ga": "2 Zn at 2.53 Å, 1 Ga at 2.67 Å and 6 Ba (4 at 3.54 and 2 at 3.56 Å)"}, "lowest_mixture_of_other_formulas": [{"formula": "Ba5Ga6", "space_group": "P6_3/mcm", "share_of_atoms": 0.575, "formation_energy_eV_per_atom": -0.515, "structure_is_from": "the Materials Project"}, {"formula": "BaZn5", "space_group": "Cmcm", "share_of_atoms": 0.24, "formation_energy_eV_per_atom": -0.26, "structure_is_from": "the Materials Project"}, {"formula": "Ba8Ga7", "space_group": "P2_13", "share_of_atoms": 0.185, "formation_energy_eV_per_atom": -0.468, "structure_is_from": "the Materials Project"}], "energy_above_that_mixture_meV_per_atom": 34}, "structure": {"cell": {"a": 4.287, "b": 6.988, "c": 10.212}, "sites": [["Ba", "4i", 0, 0, 0.3234], ["Zn", "2b", 0, 0.5, 0.5], ["Ga", "4g", 0, 0.191, 0]], "relaxed_in": "r²SCAN", "before_relaxation": {"source": "a calculated one from the Alexandria database", "space_group": "Immm", "cell": {"a": 4.345, "b": 6.976, "c": 10.296}, "sites": [["Ba", "4i", 0, 0, 0.3221], ["Zn", "2b", 0, 0.5, 0.5], ["Ga", "4g", 0, 0.1971, 0]]}}, "notes_on_the_results": {"notes": ["Another structure of this formula, one from Alexandria in space group C2/m, lies 17 meV per atom above the crystal.", "The magnetic order is undecided, since the lowest states are too close to rank with confidence. DFT often gives a metal weak moments that the real one lacks, so this one's may not be real."]}, "run_times": {"relaxation_and_ground_state": ["The learned potential PET-MAD, first guess at the structure, which DFT may not use (5 atoms): 15 s on 4 vCPUs (AMD EPYC).", "r²SCAN single point, 9 runs: from 7 s (5 atoms, 256 k-points, light settings) to 46 s (5 atoms, 256 k-points, spin-polarised, light settings) on 4 vCPUs (AMD EPYC), summing to 3.0 min.", "r²SCAN single point, 2 runs (10 atoms, 128 k-points, spin-polarised, light settings): 9 to 10 s each on 16 vCPUs (AMD EPYC).", "r²SCAN relaxation (5 atoms, 288 k-points, spin-polarised, 5 steps): 13 s on 16 vCPUs (AMD EPYC).", "r²SCAN single point with band energies (5 atoms, 576 k-points, bands at 244 k-points, spin-polarised): 16 s on 16 vCPUs (AMD EPYC).", "Together these used 26 vCPU-minutes."]}}